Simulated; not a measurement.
{"formula": "ZnInAlTe3Se", "space_group": "P1", "property": "effective masses", "method": {"name": "r²SCAN+rVV10 without spin–orbit coupling or phonons, as the bare bands' conductivity masses, averaged over each edge's carriers at 300 K", "program": "The DFT code and BoltzTraP2 26.3.1", "known_error": "In our tests against HSE06 with spin–orbit coupling, r²SCAN's mean masses were 8% off for the electrons of 12 semiconductors and 13% off for the holes of nine, which were mostly too light."}, "notes": ["A carrier's mass is the harmonic mean over directions.", "The distance to the next band is the least at one k-point, among the states within 0.1 eV of the edge.", "Spin–orbit coupling on its heavy atoms can change the masses markedly.", "Coordinates of k are in the reciprocal axes of the conventional cell.", "The remaining notes are on the crystal's structure and ground state.", "The gap in r²SCAN+rVV10 is typically 20 to 30% too narrow, by our tests.", "With spin–orbit coupling a gap in r²SCAN+rVV10 is usually too narrow, so it needn't be nearer the real one than the gap without."], "structure": {"cell": {"a": 5.923, "b": 5.919, "c": 7.312, "alpha": 66.11, "beta": 66.42, "gamma": 89.5}, "sites": [["Zn", "1a", 0, 0, 0], ["In", "1a", 0.7546, 0.2362, 0.4863], ["Al", "1a", 0.5191, 0.4771, 0.0029], ["Te", "1a", 0.1608, 0.6351, 0.2533], ["Te", "1a", 0.3626, 0.401, 0.7401], ["Te", "1a", 0.9152, 0.8378, 0.7411], ["Se", "1a", 0.6182, 0.1055, 0.2369]], "relaxed_in": "r²SCAN+rVV10", "starting_structure": "a calculated one from the Open Quantum Materials Database"}, "values": {"electron_mass_mₑ": 0.44, "electron_masses_by_direction_mₑ": {"at 17° from [1−1−1]": 0.35, "at 8° from [101]": 0.4, "at 5° from [11−1]": 0.72}, "electron_density_of_states_mass_mₑ": 0.45, "effective_density_of_conduction_states_at_300_K_per_cm3": 7.6e+18, "conduction_bottom_at": "zone-boundary point k = (0, 0, 0.5)", "distance_to_the_next_conduction_band_eV": 0.42, "hole_mass_mₑ": 0.5, "hole_masses_by_direction_mₑ": {"at 9° from [1−10]": 0.23, "at 18° from the normal to the ab plane": 0.73, "at 15° from [110]": 3.1}, "hole_density_of_states_mass_mₑ": 1.3, "effective_density_of_valence_states_at_300_K_per_cm3": 3.6e+19, "valence_top_at": "Γ", "distance_to_the_next_valence_band_eV": 0.03}, "ground_state": {"method": "r²SCAN+rVV10", "program": "dft", "energy_above_hull_meV_per_atom": 32, "magnetic_order": "none"}, "run_times": {"this_property": ["r²SCAN+rVV10 single point with band energies, 5 runs (7 atoms, 48 k-points): from 13 s (bands at 148 k-points) to 17 s (bands at 320 k-points) on 16 vCPUs (AMD EPYC), summing to 78 s.", "BoltzTraP2, band interpolation and Boltzmann transport (7 atoms, 5 bands, 676 irreducible k-points): 9 s on 4 vCPUs (AMD EPYC).", "Together these used 21 vCPU-minutes."]}}